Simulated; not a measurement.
{"formula": "Sr2DyNbO6", "space_group": "P2_1/c", "property": "point defect", "of": {"defect": "O vacancy", "site": ["O", "4e", 0.1837, 0.0243, 0.2654]}, "method": {"name": "DD-RSH-CAM supercell at one k-point, with the atoms held where r²SCAN left them after a search in PBEsol, and corrected for its size", "program": "VASP 6.6.1, with our DFT code for the band gap and the permittivities, and pydefect 0.10.1 for the correction", "known_error": "Seven anion vacancies' levels were 0.2 eV from measured ones on average."}, "notes": ["Charges from +2 to 0 were calculated, in a supercell of 80 atoms whose images lie 11.6 Å apart. There, at one mean-value k-point, away from Γ, VASP relaxed nine defect structures with PBEsol, and then, with r²SCAN, the best at each charge that the defect held. A relaxation stops, often at its first step in the second functional, once it is predicted to gain under 4 meV more in the first or 8 meV in the second, and that gain is counted. One that runs out of steps may have up to 50 meV left. The size correction (after Kumagai and Oba) uses a static permittivity of 29 to 35 by axis. Of three sites it is on the one that is lowest at a charge of +2, by 0.02 and 0.10 eV in PBEsol. Its other charges were started only there, and on another site its levels may differ.", "The remaining notes are on the crystal's structure and ground state.", "Dy is calculated as trivalent, with its 4f electrons held in the core, so their moment and levels are left out. Its PAW file is pslibrary's, regenerated with an added f projector that was set by agreement with VASP.", "The gap in r²SCAN is usually too narrow, but the 4f levels that are left out, above all Pr's and Tb's, can really lie inside a wide gap, and make the real one narrower still."], "caution": "Some of these results are doubtful; see the notes after them.", "values": {"host_band_gap_eV": 6.16, "stable_charges": [2, 1, 0], "further_charges_may_be_stable": true, "transition_levels": [{"charges": "+2/+1", "above_valence_band_eV": 4.49, "below_conduction_band_eV": 1.67}, {"charges": "+1/0", "above_valence_band_eV": 5.24, "below_conduction_band_eV": 0.92}]}, "structure": {"cell": {"a": 5.806, "b": 5.887, "c": 10.067, "beta": 125.01}, "sites": [["Sr", "4e", 0.2583, 0.0375, 0.7496], ["Dy", "2a", 0, 0, 0], ["Nb", "2d", 0.5, 0, 0.5], ["O", "4e", 0.1837, 0.0243, 0.2654], ["O", "4e", 0.2676, 0.6968, 0.0416], ["O", "4e", 0.351, 0.2253, 0.0453]], "relaxed_in": "r²SCAN", "starting_structure": "a calculated one from the Open Quantum Materials Database"}, "ground_state": {"method": "r²SCAN", "program": "our DFT code", "energy_above_hull_meV_per_atom": 0, "magnetic_order_without_4f_moments": "none"}, "notes_on_the_results": {"notes": ["VASP then ran DD-RSH-CAM on three of the defect's structures and on the perfect cell, with the atoms held. Those are the states that were stable in r²SCAN or might become so, and the hybrid hasn't tested any other charge. The valence-band top is the perfect cell's highest level, moved by r²SCAN's step from its k-point to the true top, and the gap of 6.2 eV is DD-RSH-CAM's by our DFT code. The 4f electrons of Dy are held in the core, so any band edge, level or trapping that they would bring is left out. DD-RSH-CAM's share of exact exchange falls from 100% at short range to 24% at long range, which is the inverse of the crystal's electronic permittivity, and is half way between at 0.3 Å. Where a band edge is made of d levels whose shell isn't full, DD-RSH-CAM's gap can be far too wide: by 1 to 3 eV in the monoxides from MnO to NiO (Liu et al., 2020, J. Phys.: Condens. Matter 32, 015502). In our tests it is 0.7 eV too wide in TiO₂, whose shell is empty, and in LiCoO₂, whose cobalt has no moment, it is 6.5 eV where HSE06 gives 4.2.", "As the Fermi level rises through the gap, the defect's charge goes from +2 to +1, then 0. (+2/+1) lies 4.49 eV above the valence-band top and 1.67 eV below the conduction-band bottom. (+1/0) lies 5.24 eV above the valence-band top and 0.92 eV below the conduction-band bottom. No negative state was found to be stable in the gap.", "Counting from the valence-band top, the study from r²SCAN's energies, in HSE06's gap of 4.9 eV, has (+2/+1) at 3.54 eV; (+1/0) at 4.37 eV. That puts (+2/+1) 1.33 eV and (+1/0) 0.50 eV below HSE06's conduction-band bottom.", "At a charge of +2, its nearest Nb (at first 2.00 Å away) moves about 0.25 Å outwards, and its nearest Dy (at first 2.24 Å away) moves about 0.2 Å outwards. At a charge of +1, with one unpaired electron and 57% of the atoms' spin on one Nb and one Dy, its nearest Nb (at first 2.00 Å away) moves about 0.1 Å outwards, and its nearest Dy (at first 2.24 Å away) moves about 0.1 Å outwards. At a charge of 0, its nearest Nb (at first 2.00 Å away) moves by under 0.05 Å on average, and its nearest Dy (at first 2.24 Å away) moves by under 0.05 Å on average.", "At a charge of +1, DD-RSH-CAM leaves a force of 0.7 eV/Å, net of any in the perfect cell, on an atom, so that state might gain up to some tenths of an eV by relaxing.", "No run was made at a negative charge, since the search stops where PBEsol shows no level of the defect's own for more electrons, so such a state isn't ruled out."]}, "run_times": {"this_property": ["Our DFT code, r²SCAN DFPT permittivity and Born charges with their ground state (20 atoms, 36 k-points, 144-point k-mesh for the field's response in a reduced basis): 2.3 min on 16 vCPUs (AMD EPYC).", "Our DFT code, RPA@r²SCAN dielectric matrix at one q-point with its ground state (20 atoms, 2 k-points, 1,176 empty bands, 150 eV screening cutoff): 28 s on 16 vCPUs (AMD EPYC).", "Our DFT code, DD-RSH-CAM single point (20 atoms, 24 k-points): 47 s on 16 vCPUs (AMD EPYC).", "Our DFT code, DD-RSH-CAM's screened stand-in single point with band energies (20 atoms, 24 k-points, bands at 5 k-points): 2.1 min on 16 vCPUs (AMD EPYC).", "Our DFT code, r²SCAN single point (20 atoms, 36 k-points): 15 s on 4 vCPUs (AMD EPYC).", "Our DFT code, HSE06 single point with band energies (20 atoms, 24 k-points, bands at 5 k-points): 1.9 min on 16 vCPUs (AMD EPYC).", "Our DFT code, r²SCAN single point with band energies (20 atoms, 64 k-points, bands at 4 k-points): 21 s on 4 vCPUs (AMD EPYC).", "Our DFT code, r²SCAN DFPT Γ-point phonons, permittivity and Born charges with their ground state (20 atoms, 36 k-points, 144-point k-mesh for the field's response in a reduced basis): 8.5 min on 16 vCPUs (AMD EPYC).", "pydefect, finite-size charge corrections, 10 runs: 2 to 3 s each on 4 vCPUs (AMD EPYC), summing to 23 s.", "Its runs, timed or not, include those on the perfect crystal, and the semilocal search for the defect's structures."]}}